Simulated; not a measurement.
{"material": "amorphous Y₂O₃ on GaN", "family": "amorphous insulators on GaN and silicon carbide", "design": {"channel": "GaN", "host": "Y", "guest": null, "share": 0.1, "nitrogen": 0}, "what": "one periodic stack of amorphous Y₂O₃ and GaN(0001), with two interfaces", "formula": "Ga120Y42H18N120O72", "method": "Quenched from the melt with the learned potential PET-MAD, and partly relaxed in r²SCAN with the channel's inner planes held. The barriers use this stack's line-up, HSE06 edges for the channel, and dielectric-dependent PBE0 edges for the vibrating glass. The channel is two mirrored halves, whose backs are capped with hydrogen and face each other across a gap.", "check_against_measurements": {"summary": "Barriers for holes were compared with 18 photoemission values from three groups, mostly of simple oxides on GaN. A change of insulator within one group's values was 0.63 eV off, against 1.03 eV for predicting no change, but among the metal oxides alone it was hardly better than predicting no change. Barriers for electrons failed the same check (1.6 eV off, no better than no change), and oxynitrides, the interface's own dipole and the other properties are unchecked.", "properties": {"barrier for holes": {"bar": "missed, with an error in a change of 0.63 eV, where 0.5 was allowed and predicting no change gives 1.03", "least_change_taken_as_resolved": "0.65 eV"}}, "failed": {"barrier for electrons": "an error in a change of 1.63 eV, against a bar of 0.50 and 1.60 for predicting no change"}}, "caveats": ["The hybrid's gaps of these glasses can miss those of real films by about 2 eV either way. Silica's is 9.9 eV against a measured 8.9 (Afanas'ev and Stesmans, 2000), and MgO's barriers on GaN are 2.3 eV for holes and 0.1 for electrons, against a measured 1.2 and 2.8 (Supardan and colleagues, 2019)."], "caution": "Some of these results are doubtful; see the notes after them.", "quench_ps": 13.8, "barriers_ev": {"electrons": 1.4, "holes": 0.907}, "r2scan_gap_at_one_k_point_ev": 2.201, "largest_force_left_ev_angstrom": 0.064, "structure_from_learned_potential": {"lattice_angstrom": [[9.567, 5.524, 0.0], [-9.567, 5.524, 0.0], [0.0, 0.0, 48.363]], "sites_fractional": [["Ga", 0.9987, 0.4944, 0.5823], ["Ga", 0.1614, 0.8236, 0.5805], ["Ga", 0.9983, 0.0006, 0.582], ["Ga", 0.1733, 0.3323, 0.5801], ["Ga", 0.3318, 0.6629, 0.5818], ["Ga", 0.3298, 0.1593, 0.5817], ["Ga", 0.5065, 0.5067, 0.5805], ["Ga", 0.6656, 0.8336, 0.5803], ["Ga", 0.4924, 0.9898, 0.5808], ["Ga", 0.6629, 0.3309, 0.5718], ["Ga", 0.8338, 0.6734, 0.5805], ["Ga", 0.8267, 0.1624, 0.5785], ["N", 0.1626, 0.6581, 0.5672], ["N", 0.3289, 0.9942, 0.5674], ["N", 0.1668, 0.163, 0.5671], ["N", 0.3365, 0.5001, 0.567], ["N", 0.4971, 0.8285, 0.5666], ["N", 0.495, 0.3302, 0.567], ["N", 0.6693, 0.6697, 0.566], ["N", 0.833, 0.9994, 0.5667], ["N", 0.6584, 0.1613, 0.5657], ["N", 0.8329, 0.5002, 0.5682], ["N", 0.0004, 0.835, 0.5669], ["N", 0.0008, 0.3305, 0.5677], ["Ga", 0.1669, 0.6658, 0.527], ["Ga", 0.3327, 0.9993, 0.527], ["Ga", 0.1661, 0.1656, 0.5269], ["Ga", 0.3336, 0.5007, 0.5268], ["Ga", 0.4995, 0.8321, 0.5267], ["Ga", 0.4964, 0.3328, 0.5259], ["Ga", 0.6671, 0.6674, 0.5263], ["Ga", 0.8338, 0.9991, 0.5266], ["Ga", 0.6653, 0.1636, 0.5252], ["Ga", 0.8363, 0.5028, 0.5261], ["Ga", 0.0007, 0.8346, 0.5269], ["Ga", 0.001, 0.3336, 0.527], ["N", 0.0, 0.5, 0.5132], ["N", 0.1667, 0.8333, 0.5132], ["N", 0.0, 0.0, 0.5132], ["N", 0.1667, 0.3333, 0.5132], ["N", 0.3333, 0.6667, 0.5132], ["N", 0.3333, 0.1667, 0.5132], ["N", 0.5, 0.5, 0.5132], ["N", 0.6667, 0.8333, 0.5132], ["N", 0.5, 0.0, 0.5132], ["N", 0.6667, 0.3333, 0.5132], ["N", 0.8333, 0.6667, 0.5132], ["N", 0.8333, 0.1667, 0.5132], ["Ga", 0.0, 0.5, 0.4727], ["Ga", 0.1667, 0.8333, 0.4727], ["Ga", 0.0, 0.0, 0.4727], ["Ga", 0.1667, 0.3333, 0.4727], ["Ga", 0.3333, 0.6667, 0.4727], ["Ga", 0.3333, 0.1667, 0.4727], ["Ga", 0.5, 0.5, 0.4727], ["Ga", 0.6667, 0.8333, 0.4727], ["Ga", 0.5, 0.0, 0.4727], ["Ga", 0.6667, 0.3333, 0.4727], ["Ga", 0.8333, 0.6667, 0.4727], ["Ga", 0.8333, 0.1667, 0.4727], ["N", 0.1667, 0.6667, 0.4595], ["N", 0.3333, 1.0, 0.4595], ["N", 0.1667, 0.1667, 0.4595], ["N", 0.3333, 0.5, 0.4595], ["N", 0.5, 0.8333, 0.4595], ["N", 0.5, 0.3333, 0.4595], ["N", 0.6667, 0.6667, 0.4595], ["N", 0.8333, 1.0, 0.4595], ["N", 0.6667, 0.1667, 0.4595], ["N", 0.8333, 0.5, 0.4595], ["N", 0.0, 0.8333, 0.4595], ["N", 1.0, 0.3333, 0.4595], ["Ga", 0.1667, 0.6667, 0.419], ["Ga", 0.3333, 1.0, 0.419], ["Ga", 0.1667, 0.1667, 0.419], ["Ga", 0.3333, 0.5, 0.419], ["Ga", 0.5, 0.8333, 0.419], ["Ga", 0.5, 0.3333, 0.419], ["Ga", 0.6667, 0.6667, 0.419], ["Ga", 0.8333, 1.0, 0.419], ["Ga", 0.6667, 0.1667, 0.419], ["Ga", 0.8333, 0.5, 0.419], ["Ga", 0.0, 0.8333, 0.419], ["Ga", 1.0, 0.3333, 0.419], ["N", 0.0, 0.5, 0.4058], ["N", 0.1667, 0.8333, 0.4058], ["N", 0.0, 0.0, 0.4058], ["N", 0.1667, 0.3333, 0.4058], ["N", 0.3333, 0.6667, 0.4058], ["N", 0.3333, 0.1667, 0.4058], ["N", 0.5, 0.5, 0.4058], ["N", 0.6667, 0.8333, 0.4058], ["N", 0.5, 0.0, 0.4058], ["N", 0.6667, 0.3333, 0.4058], ["N", 0.8333, 0.6667, 0.4058], ["N", 0.8333, 0.1667, 0.4058], ["Ga", 0.0, 0.5, 0.3653], ["Ga", 0.1667, 0.8333, 0.3653], ["Ga", 0.0, 0.0, 0.3653], ["Ga", 0.1667, 0.3333, 0.3653], ["Ga", 0.3333, 0.6667, 0.3653], ["Ga", 0.3333, 0.1667, 0.3653], ["Ga", 0.5, 0.5, 0.3653], ["Ga", 0.6667, 0.8333, 0.3653], ["Ga", 0.5, 0.0, 0.3653], ["Ga", 0.6667, 0.3333, 0.3653], ["Ga", 0.8333, 0.6667, 0.3653], ["Ga", 0.8333, 0.1667, 0.3653], ["N", 0.1667, 0.6667, 0.3521], ["N", 0.3333, 1.0, 0.3521], ["N", 0.1667, 0.1667, 0.3521], ["N", 0.3333, 0.5, 0.3521], ["N", 0.5, 0.8333, 0.3521], ["N", 0.5, 0.3333, 0.3521], ["N", 0.6667, 0.6667, 0.3521], ["N", 0.8333, 1.0, 0.3521], ["N", 0.6667, 0.1667, 0.3521], ["N", 0.8333, 0.5, 0.3521], ["N", 0.0, 0.8333, 0.3521], ["N", 1.0, 0.3333, 0.3521], ["H", 0.3333, 1.0, 0.331], ["H", 0.1667, 0.1667, 0.331], ["H", 0.3333, 0.5, 0.331], ["H", 0.5, 0.8333, 0.331], ["H", 0.6667, 0.6667, 0.331], ["H", 0.6667, 0.1667, 0.331], ["H", 0.8333, 0.5, 0.331], ["H", 0.0, 0.8333, 0.331], ["H", 1.0, 0.3333, 0.331], ["Ga", 0.0106, 0.5074, 0.9983], ["Ga", 0.1721, 0.8341, 0.0021], ["Ga", 0.0062, 0.0029, 0.9985], ["Ga", 0.167, 0.337, 0.0003], ["Ga", 0.3423, 0.6667, 0.0005], ["Ga", 0.3345, 0.1701, 0.0014], ["Ga", 0.501, 0.502, 0.9983], ["Ga", 0.6726, 0.8438, 0.9982], ["Ga", 0.4946, 0.9982, 0.9978], ["Ga", 0.6672, 0.3323, 0.0067], ["Ga", 0.8347, 0.6706, 0.0067], ["Ga", 0.8371, 0.1678, 0.9974], ["N", 0.1737, 0.6677, 0.0141], ["N", 0.3357, 0.0044, 0.0144], ["N", 0.1662, 0.1687, 0.0138], ["N", 0.3372, 0.4989, 0.0141], ["N", 0.5059, 0.8391, 0.0132], ["N", 0.5041, 0.3384, 0.0139], ["N", 0.6676, 0.6714, 0.0125], ["N", 0.8405, 0.0049, 0.0126], ["N", 0.6682, 0.1654, 0.0121], ["N", 0.8367, 0.5023, 0.0123], ["N", 0.0025, 0.835, 0.0139], ["N", 0.9971, 0.3357, 0.0128], ["Ga", 0.1681, 0.6664, 0.0538], ["Ga", 0.3347, 0.0009, 0.0539], ["Ga", 0.1659, 0.167, 0.0536], ["Ga", 0.3333, 0.4997, 0.0537], ["Ga", 0.5007, 0.8342, 0.0532], ["Ga", 0.4986, 0.3342, 0.0544], ["Ga", 0.6642, 0.6675, 0.0538], ["Ga", 0.8346, 0.0008, 0.0529], ["Ga", 0.6668, 0.1635, 0.0536], ["Ga", 0.8357, 0.5003, 0.0548], ["Ga", 0.0023, 0.8362, 0.0545], ["Ga", 0.9994, 0.333, 0.053], ["N", 0.0, 0.5, 0.0669], ["N", 0.1667, 0.8333, 0.0669], ["N", 0.0, 0.0, 0.0669], ["N", 0.1667, 0.3333, 0.0669], ["N", 0.3333, 0.6667, 0.0669], ["N", 0.3333, 0.1667, 0.0669], ["N", 0.5, 0.5, 0.0669], ["N", 0.6667, 0.8333, 0.0669], ["N", 0.5, 0.0, 0.0669], ["N", 0.6667, 0.3333, 0.0669], ["N", 0.8333, 0.6667, 0.0669], ["N", 0.8333, 0.1667, 0.0669], ["Ga", 0.0, 0.5, 0.1074], ["Ga", 0.1667, 0.8333, 0.1074], ["Ga", 0.0, 0.0, 0.1074], ["Ga", 0.1667, 0.3333, 0.1074], ["Ga", 0.3333, 0.6667, 0.1074], ["Ga", 0.3333, 0.1667, 0.1074], ["Ga", 0.5, 0.5, 0.1074], ["Ga", 0.6667, 0.8333, 0.1074], ["Ga", 0.5, 0.0, 0.1074], ["Ga", 0.6667, 0.3333, 0.1074], ["Ga", 0.8333, 0.6667, 0.1074], ["Ga", 0.8333, 0.1667, 0.1074], ["N", 0.1667, 0.6667, 0.1206], ["N", 0.3333, 1.0, 0.1206], ["N", 0.1667, 0.1667, 0.1206], ["N", 0.3333, 0.5, 0.1206], ["N", 0.5, 0.8333, 0.1206], ["N", 0.5, 0.3333, 0.1206], ["N", 0.6667, 0.6667, 0.1206], ["N", 0.8333, 1.0, 0.1206], ["N", 0.6667, 0.1667, 0.1206], ["N", 0.8333, 0.5, 0.1206], ["N", 0.0, 0.8333, 0.1206], ["N", 1.0, 0.3333, 0.1206], ["Ga", 0.1667, 0.6667, 0.1611], ["Ga", 0.3333, 1.0, 0.1611], ["Ga", 0.1667, 0.1667, 0.1611], ["Ga", 0.3333, 0.5, 0.1611], ["Ga", 0.5, 0.8333, 0.1611], ["Ga", 0.5, 0.3333, 0.1611], ["Ga", 0.6667, 0.6667, 0.1611], ["Ga", 0.8333, 1.0, 0.1611], ["Ga", 0.6667, 0.1667, 0.1611], ["Ga", 0.8333, 0.5, 0.1611], ["Ga", 0.0, 0.8333, 0.1611], ["Ga", 1.0, 0.3333, 0.1611], ["N", 0.0, 0.5, 0.1743], ["N", 0.1667, 0.8333, 0.1743], ["N", 0.0, 0.0, 0.1743], ["N", 0.1667, 0.3333, 0.1743], ["N", 0.3333, 0.6667, 0.1743], ["N", 0.3333, 0.1667, 0.1743], ["N", 0.5, 0.5, 0.1743], ["N", 0.6667, 0.8333, 0.1743], ["N", 0.5, 0.0, 0.1743], ["N", 0.6667, 0.3333, 0.1743], ["N", 0.8333, 0.6667, 0.1743], ["N", 0.8333, 0.1667, 0.1743], ["Ga", 0.0, 0.5, 0.2148], ["Ga", 0.1667, 0.8333, 0.2148], ["Ga", 0.0, 0.0, 0.2148], ["Ga", 0.1667, 0.3333, 0.2148], ["Ga", 0.3333, 0.6667, 0.2148], ["Ga", 0.3333, 0.1667, 0.2148], ["Ga", 0.5, 0.5, 0.2148], ["Ga", 0.6667, 0.8333, 0.2148], ["Ga", 0.5, 0.0, 0.2148], ["Ga", 0.6667, 0.3333, 0.2148], ["Ga", 0.8333, 0.6667, 0.2148], ["Ga", 0.8333, 0.1667, 0.2148], ["N", 0.1667, 0.6667, 0.228], ["N", 0.3333, 1.0, 0.228], ["N", 0.1667, 0.1667, 0.228], ["N", 0.3333, 0.5, 0.228], ["N", 0.5, 0.8333, 0.228], ["N", 0.5, 0.3333, 0.228], ["N", 0.6667, 0.6667, 0.228], ["N", 0.8333, 1.0, 0.228], ["N", 0.6667, 0.1667, 0.228], ["N", 0.8333, 0.5, 0.228], ["N", 0.0, 0.8333, 0.228], ["N", 1.0, 0.3333, 0.228], ["H", 0.3333, 1.0, 0.2491], ["H", 0.1667, 0.1667, 0.2491], ["H", 0.3333, 0.5, 0.2491], ["H", 0.5, 0.8333, 0.2491], ["H", 0.6667, 0.6667, 0.2491], ["H", 0.6667, 0.1667, 0.2491], ["H", 0.8333, 0.5, 0.2491], ["H", 0.0, 0.8333, 0.2491], ["H", 1.0, 0.3333, 0.2491], ["O", 0.0794, 0.2268, 0.9143], ["Y", 0.131, 0.5005, 0.7694], ["Y", 0.8659, 0.5362, 0.8209], ["O", 0.4782, 0.0005, 0.9608], ["Y", 0.4096, 0.8657, 0.8206], ["O", 0.1168, 0.4223, 0.6711], ["Y", 0.3668, 0.3209, 0.8716], ["O", 0.743, 0.8904, 0.7433], ["O", 0.3316, 0.1557, 0.6204], ["O", 0.8328, 0.2214, 0.9029], ["O", 0.6963, 0.8651, 0.9607], ["O", 0.0152, 0.7477, 0.8385], ["O", 0.4269, 0.3828, 0.8033], ["Y", 0.8188, 0.8327, 0.6461], ["Y", 0.0142, 0.2526, 0.8717], ["O", 0.5389, 0.1156, 0.8994], ["O", 0.6829, 0.8457, 0.6798], ["O", 0.7529, 0.3648, 0.7205], ["Y", 0.4583, 0.2061, 0.8155], ["O", 0.8211, 0.2077, 0.6709], ["O", 0.5185, 0.0782, 0.843], ["Y", 0.2847, 0.5003, 0.7028], ["O", 0.5566, 0.6728, 0.7855], ["Y", 0.0004, 0.3598, 0.9349], ["O", 0.3147, 0.175, 0.9061], ["O", 0.8013, 0.1727, 0.6153], ["O", 0.2037, 0.8424, 0.6723], ["O", 0.1187, 0.5306, 0.7273], ["O", 0.5953, 0.4828, 0.7365], ["Y", 0.8954, 0.0307, 0.9324], ["O", 0.1891, 0.3284, 0.6181], ["O", 0.9792, 0.2713, 0.7845], ["Y", 0.7019, 0.2503, 0.87], ["O", 0.8339, 0.1629, 0.9588], ["O", 0.8008, 0.824, 0.8261], ["O", 0.9894, 0.5801, 0.782], ["O", 0.9237, 0.1895, 0.7237], ["Y", 0.0349, 0.1616, 0.7555], ["O", 0.3457, 0.6942, 0.6791], ["Y", 0.2342, 0.7143, 0.9388], ["O", 0.7409, 0.59, 0.7953], ["O", 0.5364, 0.5122, 0.6173], ["Y", 0.5042, 0.815, 0.6451], ["O", 0.19, 0.8565, 0.7309], ["O", 0.8681, 0.7105, 0.7405], ["O", 0.1357, 0.5496, 0.9048], ["O", 0.3337, 0.1908, 0.9645], ["O", 0.6096, 0.9552, 0.7977], ["O", 0.1441, 0.7963, 0.6179], ["Y", 0.812, 0.5204, 0.6435], ["O", 0.491, 0.9761, 0.6182], ["Y", 0.9937, 0.2786, 0.6383], ["Y", 0.3467, 0.0067, 0.8774], ["Y", 0.2106, 0.0077, 0.9397], ["O", 0.2317, 0.4047, 0.86], ["Y", 0.0503, 0.9584, 0.8313], ["O", 0.2785, 0.1186, 0.8474], ["Y", 0.5189, 0.8233, 0.7608], ["O", 0.7221, 0.8959, 0.9049], ["O", 0.7387, 0.6077, 0.6802], ["O", 0.1748, 0.8349, 0.965], ["O", 0.1587, 0.3486, 0.9632], ["O", 0.3692, 0.6677, 0.9634], ["Y", 0.7199, 0.0334, 0.7047], ["O", 0.4344, 0.7903, 0.9133], ["O", 0.2235, 0.3647, 0.7494], ["O", 0.9014, 0.4569, 0.8599], ["Y", 0.1629, 0.9656, 0.6418], ["Y", 0.0108, 0.7587, 0.7008], ["O", 0.0215, 0.9891, 0.9605], ["Y", 0.1628, 0.6425, 0.6486], ["Y", 0.0699, 0.6686, 0.876], ["Y", 0.8037, 0.8015, 0.7792], ["O", 0.3981, 0.3929, 0.6848], ["O", 0.9674, 0.5706, 0.6757], ["Y", 0.3458, 0.6232, 0.8783], ["O", 0.5377, 0.9749, 0.731], ["O", 0.9965, 0.0008, 0.6204], ["Y", 0.3791, 0.3562, 0.6397], ["O", 0.3287, 0.6614, 0.6196], ["O", 0.175, 0.8488, 0.9062], ["Y", 0.1511, 0.826, 0.7732], ["O", 0.8056, 0.1495, 0.8461], ["O", 0.5371, 0.995, 0.6745], ["O", 0.979, 0.4731, 0.6212], ["O", 0.6691, 0.8389, 0.6179], ["Y", 0.36, 0.8727, 0.7028], ["O", 0.0296, 0.9684, 0.7839], ["O", 0.9741, 0.0421, 0.8631], ["Y", 0.7398, 0.9218, 0.8581], ["Y", 0.5433, 0.6918, 0.935], ["Y", 0.7682, 0.1675, 0.8025], ["Y", 0.6354, 0.151, 0.6432], ["Y", 0.5788, 0.5871, 0.8244], ["O", 0.8414, 0.6868, 0.6184], ["Y", 0.9413, 0.3802, 0.7015], ["O", 0.0259, 0.5306, 0.9611], ["O", 0.575, 0.3865, 0.851], ["O", 0.5075, 0.5061, 0.9609], ["Y", 0.6087, 0.019, 0.9275], ["Y", 0.4402, 0.4753, 0.7632], ["O", 0.9957, 0.9065, 0.6747], ["Y", 0.7785, 0.4889, 0.7572], ["O", 0.2968, 0.7224, 0.7822], ["O", 0.6134, 0.3312, 0.6533], ["O", 0.3124, 0.9795, 0.8001], ["O", 0.4277, 0.5074, 0.9043], ["Y", 0.3157, 0.3401, 0.9374], ["O", 0.28, 0.775, 0.8587], ["O", 0.5207, 0.7284, 0.8483], ["Y", 0.6787, 0.7085, 0.7143], ["O", 0.4622, 0.644, 0.7307], ["O", 0.7021, 0.3192, 0.7982], ["Y", 0.5954, 0.3908, 0.696]]}, "structure_after_r2scan": {"lattice_angstrom": [[9.567, 5.524, 0.0], [-9.567, 5.524, 0.0], [0.0, 0.0, 48.363]], "sites_fractional": [["Ga", 0.9969, 0.4936, 0.5822], ["Ga", 0.1604, 0.8229, 0.5804], ["Ga", 0.9968, 0.9988, 0.582], ["Ga", 0.1709, 0.3306, 0.5802], ["Ga", 0.3302, 0.6615, 0.5816], ["Ga", 0.3281, 0.158, 0.5816], ["Ga", 0.5047, 0.5043, 0.5804], ["Ga", 0.6638, 0.8318, 0.5803], ["Ga", 0.4912, 0.9889, 0.5806], ["Ga", 0.6617, 0.3296, 0.5718], ["Ga", 0.8326, 0.672, 0.5805], ["Ga", 0.8246, 0.1611, 0.5788], ["N", 0.1614, 0.6573, 0.5671], ["N", 0.3277, 0.9933, 0.5673], ["N", 0.1652, 0.1618, 0.5671], ["N", 0.3348, 0.4985, 0.567], ["N", 0.4958, 0.8273, 0.5665], ["N", 0.4934, 0.3284, 0.5668], ["N", 0.6678, 0.6681, 0.5661], ["N", 0.8314, 0.9983, 0.5669], ["N", 0.6572, 0.16, 0.5656], ["N", 0.8318, 0.4994, 0.568], ["N", 0.9992, 0.8337, 0.5669], ["N", 0.9989, 0.3292, 0.5678], ["Ga", 0.1667, 0.6657, 0.527], ["Ga", 0.3324, 0.9991, 0.5271], ["Ga", 0.1659, 0.1655, 0.527], ["Ga", 0.3334, 0.5005, 0.527], ["Ga", 0.4993, 0.8319, 0.5268], ["Ga", 0.4961, 0.3326, 0.5259], ["Ga", 0.6669, 0.6674, 0.5265], ["Ga", 0.8336, 0.999, 0.5268], ["Ga", 0.6651, 0.1635, 0.5253], ["Ga", 0.836, 0.5028, 0.5262], ["Ga", 0.0005, 0.8345, 0.5269], ["Ga", 0.0008, 0.3334, 0.5271], ["N", 0.0, 0.5, 0.5132], ["N", 0.1667, 0.8333, 0.5132], ["N", 0.0, 0.0, 0.5132], ["N", 0.1667, 0.3333, 0.5132], ["N", 0.3333, 0.6667, 0.5132], ["N", 0.3333, 0.1667, 0.5132], ["N", 0.5, 0.5, 0.5132], ["N", 0.6667, 0.8333, 0.5132], ["N", 0.5, 0.0, 0.5132], ["N", 0.6667, 0.3333, 0.5132], ["N", 0.8333, 0.6667, 0.5132], ["N", 0.8333, 0.1667, 0.5132], ["Ga", 0.0, 0.5, 0.4727], ["Ga", 0.1667, 0.8333, 0.4727], ["Ga", 0.0, 0.0, 0.4727], ["Ga", 0.1667, 0.3333, 0.4727], ["Ga", 0.3333, 0.6667, 0.4727], ["Ga", 0.3333, 0.1667, 0.4727], ["Ga", 0.5, 0.5, 0.4727], ["Ga", 0.6667, 0.8333, 0.4727], ["Ga", 0.5, 0.0, 0.4727], ["Ga", 0.6667, 0.3333, 0.4727], ["Ga", 0.8333, 0.6667, 0.4727], ["Ga", 0.8333, 0.1667, 0.4727], ["N", 0.1667, 0.6667, 0.4595], ["N", 0.3333, 1.0, 0.4595], ["N", 0.1667, 0.1667, 0.4595], ["N", 0.3333, 0.5, 0.4595], ["N", 0.5, 0.8333, 0.4595], ["N", 0.5, 0.3333, 0.4595], ["N", 0.6667, 0.6667, 0.4595], ["N", 0.8333, 1.0, 0.4595], ["N", 0.6667, 0.1667, 0.4595], ["N", 0.8333, 0.5, 0.4595], ["N", 0.0, 0.8333, 0.4595], ["N", 1.0, 0.3333, 0.4595], ["Ga", 0.1667, 0.6667, 0.419], ["Ga", 0.3333, 1.0, 0.419], ["Ga", 0.1667, 0.1667, 0.419], ["Ga", 0.3333, 0.5, 0.419], ["Ga", 0.5, 0.8333, 0.419], ["Ga", 0.5, 0.3333, 0.419], ["Ga", 0.6667, 0.6667, 0.419], ["Ga", 0.8333, 1.0, 0.419], ["Ga", 0.6667, 0.1667, 0.419], ["Ga", 0.8333, 0.5, 0.419], ["Ga", 0.0, 0.8333, 0.419], ["Ga", 1.0, 0.3333, 0.419], ["N", 0.0, 0.5, 0.4058], ["N", 0.1667, 0.8333, 0.4058], ["N", 0.0, 0.0, 0.4058], ["N", 0.1667, 0.3333, 0.4058], ["N", 0.3333, 0.6667, 0.4058], ["N", 0.3333, 0.1667, 0.4058], ["N", 0.5, 0.5, 0.4058], ["N", 0.6667, 0.8333, 0.4058], ["N", 0.5, 0.0, 0.4058], ["N", 0.6667, 0.3333, 0.4058], ["N", 0.8333, 0.6667, 0.4058], ["N", 0.8333, 0.1667, 0.4058], ["Ga", 0.0, 0.5, 0.3653], ["Ga", 0.1667, 0.8333, 0.3653], ["Ga", 0.0, 0.0, 0.3653], ["Ga", 0.1667, 0.3333, 0.3653], ["Ga", 0.3333, 0.6667, 0.3653], ["Ga", 0.3333, 0.1667, 0.3653], ["Ga", 0.5, 0.5, 0.3653], ["Ga", 0.6667, 0.8333, 0.3653], ["Ga", 0.5, 0.0, 0.3653], ["Ga", 0.6667, 0.3333, 0.3653], ["Ga", 0.8333, 0.6667, 0.3653], ["Ga", 0.8333, 0.1667, 0.3653], ["N", 0.1667, 0.6667, 0.3521], ["N", 0.3333, 1.0, 0.3521], ["N", 0.1667, 0.1667, 0.3521], ["N", 0.3333, 0.5, 0.3521], ["N", 0.5, 0.8333, 0.3521], ["N", 0.5, 0.3333, 0.3521], ["N", 0.6667, 0.6667, 0.3521], ["N", 0.8333, 1.0, 0.3521], ["N", 0.6667, 0.1667, 0.3521], ["N", 0.8333, 0.5, 0.3521], ["N", 0.0, 0.8333, 0.3521], ["N", 1.0, 0.3333, 0.3521], ["H", 0.3333, 1.0, 0.331], ["H", 0.1667, 0.1667, 0.331], ["H", 0.3333, 0.5, 0.331], ["H", 0.5, 0.8333, 0.331], ["H", 0.6667, 0.6667, 0.331], ["H", 0.6667, 0.1667, 0.331], ["H", 0.8333, 0.5, 0.331], ["H", 0.0, 0.8333, 0.331], ["H", 1.0, 0.3333, 0.331], ["Ga", 0.0099, 0.5087, 0.9984], ["Ga", 0.1726, 0.8362, 0.0017], ["Ga", 0.006, 0.0043, 0.9985], ["Ga", 0.166, 0.3383, 0.9998], ["Ga", 0.3413, 0.6685, 0.0001], ["Ga", 0.3347, 0.1719, 0.0006], ["Ga", 0.5, 0.5034, 0.9977], ["Ga", 0.673, 0.8435, 0.9979], ["Ga", 0.4963, 0.0006, 0.9976], ["Ga", 0.6669, 0.3334, 0.0065], ["Ga", 0.8348, 0.6717, 0.0064], ["Ga", 0.8361, 0.1689, 0.9975], ["N", 0.1735, 0.6697, 0.014], ["N", 0.3365, 0.0065, 0.0141], ["N", 0.1666, 0.1705, 0.0135], ["N", 0.3365, 0.5005, 0.0138], ["N", 0.5064, 0.8399, 0.0129], ["N", 0.5039, 0.34, 0.0134], ["N", 0.6672, 0.6712, 0.0125], ["N", 0.8401, 0.0058, 0.0124], ["N", 0.6686, 0.167, 0.0124], ["N", 0.8367, 0.5034, 0.0126], ["N", 0.0028, 0.8365, 0.0136], ["N", 0.997, 0.337, 0.0128], ["Ga", 0.1683, 0.6668, 0.0536], ["Ga", 0.3348, 0.0013, 0.0537], ["Ga", 0.1661, 0.1674, 0.0533], ["Ga", 0.3331, 0.4998, 0.0534], ["Ga", 0.5008, 0.8343, 0.0529], ["Ga", 0.4982, 0.3343, 0.0541], ["Ga", 0.664, 0.6674, 0.0536], ["Ga", 0.8345, 0.0009, 0.0527], ["Ga", 0.6668, 0.1637, 0.0535], ["Ga", 0.8357, 0.5005, 0.0547], ["Ga", 0.0025, 0.8363, 0.0543], ["Ga", 0.9995, 0.3332, 0.0529], ["N", 0.0, 0.5, 0.0669], ["N", 0.1667, 0.8333, 0.0669], ["N", 0.0, 0.0, 0.0669], ["N", 0.1667, 0.3333, 0.0669], ["N", 0.3333, 0.6667, 0.0669], ["N", 0.3333, 0.1667, 0.0669], ["N", 0.5, 0.5, 0.0669], ["N", 0.6667, 0.8333, 0.0669], ["N", 0.5, 0.0, 0.0669], ["N", 0.6667, 0.3333, 0.0669], ["N", 0.8333, 0.6667, 0.0669], ["N", 0.8333, 0.1667, 0.0669], ["Ga", 0.0, 0.5, 0.1074], ["Ga", 0.1667, 0.8333, 0.1074], ["Ga", 0.0, 0.0, 0.1074], ["Ga", 0.1667, 0.3333, 0.1074], ["Ga", 0.3333, 0.6667, 0.1074], ["Ga", 0.3333, 0.1667, 0.1074], ["Ga", 0.5, 0.5, 0.1074], ["Ga", 0.6667, 0.8333, 0.1074], ["Ga", 0.5, 0.0, 0.1074], ["Ga", 0.6667, 0.3333, 0.1074], ["Ga", 0.8333, 0.6667, 0.1074], ["Ga", 0.8333, 0.1667, 0.1074], ["N", 0.1667, 0.6667, 0.1206], ["N", 0.3333, 1.0, 0.1206], ["N", 0.1667, 0.1667, 0.1206], ["N", 0.3333, 0.5, 0.1206], ["N", 0.5, 0.8333, 0.1206], ["N", 0.5, 0.3333, 0.1206], ["N", 0.6667, 0.6667, 0.1206], ["N", 0.8333, 1.0, 0.1206], ["N", 0.6667, 0.1667, 0.1206], ["N", 0.8333, 0.5, 0.1206], ["N", 0.0, 0.8333, 0.1206], ["N", 1.0, 0.3333, 0.1206], ["Ga", 0.1667, 0.6667, 0.1611], ["Ga", 0.3333, 1.0, 0.1611], ["Ga", 0.1667, 0.1667, 0.1611], ["Ga", 0.3333, 0.5, 0.1611], ["Ga", 0.5, 0.8333, 0.1611], ["Ga", 0.5, 0.3333, 0.1611], ["Ga", 0.6667, 0.6667, 0.1611], ["Ga", 0.8333, 1.0, 0.1611], ["Ga", 0.6667, 0.1667, 0.1611], ["Ga", 0.8333, 0.5, 0.1611], ["Ga", 0.0, 0.8333, 0.1611], ["Ga", 1.0, 0.3333, 0.1611], ["N", 0.0, 0.5, 0.1743], ["N", 0.1667, 0.8333, 0.1743], ["N", 0.0, 0.0, 0.1743], ["N", 0.1667, 0.3333, 0.1743], ["N", 0.3333, 0.6667, 0.1743], ["N", 0.3333, 0.1667, 0.1743], ["N", 0.5, 0.5, 0.1743], ["N", 0.6667, 0.8333, 0.1743], ["N", 0.5, 0.0, 0.1743], ["N", 0.6667, 0.3333, 0.1743], ["N", 0.8333, 0.6667, 0.1743], ["N", 0.8333, 0.1667, 0.1743], ["Ga", 0.0, 0.5, 0.2148], ["Ga", 0.1667, 0.8333, 0.2148], ["Ga", 0.0, 0.0, 0.2148], ["Ga", 0.1667, 0.3333, 0.2148], ["Ga", 0.3333, 0.6667, 0.2148], ["Ga", 0.3333, 0.1667, 0.2148], ["Ga", 0.5, 0.5, 0.2148], ["Ga", 0.6667, 0.8333, 0.2148], ["Ga", 0.5, 0.0, 0.2148], ["Ga", 0.6667, 0.3333, 0.2148], ["Ga", 0.8333, 0.6667, 0.2148], ["Ga", 0.8333, 0.1667, 0.2148], ["N", 0.1667, 0.6667, 0.228], ["N", 0.3333, 1.0, 0.228], ["N", 0.1667, 0.1667, 0.228], ["N", 0.3333, 0.5, 0.228], ["N", 0.5, 0.8333, 0.228], ["N", 0.5, 0.3333, 0.228], ["N", 0.6667, 0.6667, 0.228], ["N", 0.8333, 1.0, 0.228], ["N", 0.6667, 0.1667, 0.228], ["N", 0.8333, 0.5, 0.228], ["N", 0.0, 0.8333, 0.228], ["N", 1.0, 0.3333, 0.228], ["H", 0.3333, 1.0, 0.2491], ["H", 0.1667, 0.1667, 0.2491], ["H", 0.3333, 0.5, 0.2491], ["H", 0.5, 0.8333, 0.2491], ["H", 0.6667, 0.6667, 0.2491], ["H", 0.6667, 0.1667, 0.2491], ["H", 0.8333, 0.5, 0.2491], ["H", 0.0, 0.8333, 0.2491], ["H", 1.0, 0.3333, 0.2491], ["O", 0.06, 0.2287, 0.9134], ["Y", 0.1261, 0.5077, 0.7689], ["Y", 0.8689, 0.546, 0.8198], ["O", 0.489, 0.0123, 0.9608], ["Y", 0.4033, 0.871, 0.8204], ["O", 0.1098, 0.4207, 0.6713], ["Y", 0.343, 0.3182, 0.8703], ["O", 0.7347, 0.8924, 0.7427], ["O", 0.3263, 0.1531, 0.6203], ["O", 0.8145, 0.2395, 0.9034], ["O", 0.6975, 0.8577, 0.9604], ["O", 0.0042, 0.755, 0.8388], ["O", 0.423, 0.3914, 0.8035], ["Y", 0.8138, 0.8287, 0.6462], ["Y", 0.9954, 0.2669, 0.8716], ["O", 0.5208, 0.1176, 0.8986], ["O", 0.6793, 0.847, 0.6796], ["O", 0.7495, 0.3721, 0.7206], ["Y", 0.4485, 0.2107, 0.8152], ["O", 0.8131, 0.2091, 0.671], ["O", 0.5052, 0.0805, 0.8425], ["Y", 0.2771, 0.4974, 0.7029], ["O", 0.5537, 0.678, 0.7852], ["Y", 0.9877, 0.361, 0.9349], ["O", 0.2958, 0.1758, 0.9052], ["O", 0.7957, 0.1731, 0.6153], ["O", 0.1981, 0.8367, 0.6725], ["O", 0.1146, 0.5365, 0.7264], ["O", 0.5861, 0.4845, 0.7366], ["Y", 0.8879, 0.0296, 0.9331], ["O", 0.183, 0.3259, 0.6181], ["O", 0.9687, 0.2805, 0.7837], ["Y", 0.6829, 0.2621, 0.8696], ["O", 0.831, 0.1628, 0.959], ["O", 0.79, 0.8325, 0.8257], ["O", 0.9868, 0.5893, 0.7808], ["O", 0.9176, 0.1915, 0.7233], ["Y", 0.0268, 0.1671, 0.756], ["O", 0.3411, 0.6888, 0.6782], ["Y", 0.2242, 0.7133, 0.938], ["O", 0.7389, 0.5989, 0.796], ["O", 0.5317, 0.5034, 0.6171], ["Y", 0.4997, 0.8138, 0.6449], ["O", 0.1849, 0.8585, 0.7304], ["O", 0.858, 0.7123, 0.74], ["O", 0.1229, 0.5502, 0.904], ["O", 0.3318, 0.1952, 0.9638], ["O", 0.6071, 0.9605, 0.7982], ["O", 0.1432, 0.7964, 0.6176], ["Y", 0.8034, 0.5165, 0.6438], ["O", 0.4891, 0.9755, 0.6179], ["Y", 0.9879, 0.2793, 0.6384], ["Y", 0.3318, 0.008, 0.8762], ["Y", 0.2072, 0.0115, 0.9393], ["O", 0.2148, 0.4112, 0.8587], ["Y", 0.0344, 0.9655, 0.8311], ["O", 0.2625, 0.118, 0.8461], ["Y", 0.5145, 0.8284, 0.7611], ["O", 0.7158, 0.9136, 0.9038], ["O", 0.7311, 0.6071, 0.6797], ["O", 0.179, 0.8417, 0.9647], ["O", 0.1526, 0.3508, 0.9628], ["O", 0.3615, 0.6706, 0.9629], ["Y", 0.7132, 0.0336, 0.7048], ["O", 0.4238, 0.7925, 0.9125], ["O", 0.2154, 0.3684, 0.7494], ["O", 0.8934, 0.4628, 0.8589], ["Y", 0.1587, 0.9617, 0.642], ["Y", 0.0047, 0.7553, 0.701], ["O", 0.0205, 0.9927, 0.9603], ["Y", 0.1577, 0.6402, 0.6485], ["Y", 0.0581, 0.6725, 0.8759], ["Y", 0.7984, 0.8072, 0.7786], ["O", 0.3907, 0.3914, 0.6851], ["O", 0.9604, 0.5685, 0.6752], ["Y", 0.3342, 0.6269, 0.8775], ["O", 0.5307, 0.9761, 0.7308], ["O", 0.9929, 0.995, 0.6202], ["Y", 0.3727, 0.3524, 0.6399], ["O", 0.3246, 0.6602, 0.6193], ["O", 0.165, 0.8506, 0.9058], ["Y", 0.1498, 0.834, 0.7728], ["O", 0.7902, 0.1624, 0.846], ["O", 0.5286, 0.9907, 0.6745], ["O", 0.9749, 0.4726, 0.6208], ["O", 0.6646, 0.8345, 0.6179], ["Y", 0.3524, 0.8627, 0.7031], ["O", 0.0217, 0.9765, 0.7835], ["O", 0.9603, 0.0593, 0.8605], ["Y", 0.7274, 0.9348, 0.8567], ["Y", 0.5325, 0.6956, 0.9346], ["Y", 0.7591, 0.1759, 0.8023], ["Y", 0.6277, 0.149, 0.6437], ["Y", 0.576, 0.5981, 0.8244], ["O", 0.838, 0.6835, 0.6183], ["Y", 0.9345, 0.3814, 0.7015], ["O", 0.0194, 0.534, 0.9613], ["O", 0.5545, 0.3776, 0.8526], ["O", 0.5005, 0.5096, 0.9602], ["Y", 0.6055, 0.0311, 0.9252], ["Y", 0.4322, 0.4797, 0.7635], ["O", 0.9914, 0.9025, 0.6746], ["Y", 0.7688, 0.4915, 0.7576], ["O", 0.2916, 0.7285, 0.7817], ["O", 0.6038, 0.328, 0.6539], ["O", 0.3157, 0.99, 0.7978], ["O", 0.4139, 0.5093, 0.9036], ["Y", 0.3086, 0.3435, 0.9368], ["O", 0.2671, 0.7774, 0.8578], ["O", 0.5095, 0.7353, 0.8475], ["Y", 0.6707, 0.7093, 0.7142], ["O", 0.4538, 0.6477, 0.7307], ["O", 0.6939, 0.3274, 0.7975], ["Y", 0.588, 0.3916, 0.6964]]}, "definitions": "The barrier for holes is the channel's valence edge less the insulator's, and that for electrons is the insulator's conduction edge less the channel's. By our own rule, the glass's valence edge passes over one filled level for every 20 anions, which in oxides usually puts it 0.2 to 0.7 eV under the highest, and with nitrogen can put it further. Its conduction edge passes over up to as many empty levels that are spread over fewer than ten atoms.", "notes_on_the_results": {"known_limit": "Against 12 measured cases on GaN and SiC, ten of this method's conduction edges were within about 0.8 eV, as often high as low. MgO's was about 3 eV too low, and that of an oxide of Al and Ti 1.5 eV too high. So a change in the barrier for electrons between insulators was no better than predicting none. "}, "run_times": ["r²SCAN and HSE06 on the channel's crystal (4 atoms): 11 s on 16 vCPUs (Intel Xeon).", "melt, quench and vibrations of the glass with PET-MAD, 6 runs (100 atoms): 794 to 1,457 s each on 4 vCPUs (AMD EPYC, Intel Xeon).", "r²SCAN relaxation of the glass in the DFT code, 6 runs (100 atoms): 71 to 793 s each on 16 vCPUs (AMD EPYC, Intel Xeon).", "levels of the glass in the DFT code, once with HSE06 and twice with dielectric-dependent PBE0, 6 runs (100 atoms): 268 to 374 s each on 16 vCPUs (AMD EPYC, Intel Xeon).", "melt and quench of the insulator on the channel with PET-MAD, 10 runs (282 atoms): 665 to 1,709 s each on 16 vCPUs (AMD EPYC, Intel Xeon).", "r²SCAN relaxation of the stack in the DFT code, 10 runs (372 atoms): 448 to 939 s each on 16 vCPUs (AMD EPYC, Intel Xeon)."]}